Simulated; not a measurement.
{"formula": "NiPt2O6", "space_group": "P-31m", "property": "surface energy and work function", "of": {"face": "(0 0 0 1)", "terminations": ["3 O, with 2 Pt at 1.05 Å beneath it as cut", "Ni, with 3 O at 1.04 Å beneath it as cut"]}, "method": {"name": "r²SCAN on a slab", "program": "dft", "known_error": "In our r²SCAN tests on four faces of Fe and Ni, work functions were 0.25 to 1.0 eV too low, and Fe's mean surface energy matched measurement; other magnets' are untested."}, "notes": ["The slab was started in the crystal's magnetic order, and no other was tried at the face.", "The surface stress is rough: in our test on one face of a metal, it went from 0.8 to 1.9 N/m with the mesh and the thickness.", "The moments are sizes, for each element's outermost atoms, however deep those lie. Each is within a sphere whose radius is about 0.4 of its atom's shortest bond, so a change in that bond at the face changes the value by that alone.", "The cut breaks 13.2 Ni–O (2.04 Å) bonds per nm², for the two new faces together.", "The slab's two sides differ, so its energy and stress are their means, and any pair of numbers is in the order of the terminations.", "The slab's atoms weren't shaken in DFT, so any distortion that orders the orbitals at the face may have been missed. In our tests with a U on six faces whose ions have a choice of orbitals, shaking lowered two surface energies, by 12 and 23%.", "The slab is bare and stoichiometric. A learned potential (PET-OMat) chose its cut and starting positions, from which r²SCAN relaxed it, with its middle held. A reconstruction may have been missed, and no other thickness was tried.", "The values leave out spin–orbit coupling.", "The remaining notes are on the crystal's structure and ground state.", "Without a U, r²SCAN can turn an insulating oxide or halide with moments into a metal.", "r²SCAN can give a metal moments that are too large, or that the real one lacks, and can choose the wrong order."], "caution": "Some of these results are doubtful; see the notes after them.", "structure": {"cell": {"a": 5.123, "c": 4.172}, "sites": [["Ni", "1a", 0, 0, 0], ["Pt", "2d", "1/3", "2/3", 0.5], ["O", "6k", 0.3435, 0, 0.2492]], "relaxed_in": "r²SCAN", "starting_structure": "a calculated one from the Alexandria database", "slab": {"atoms": 27, "thickness_A": 12.5, "surface_cell": {"a": 5.12, "b": 5.12, "gamma": 120.0}}}, "values": {"mean_surface_energy_J_per_m2": 0.74, "work_function_eV": [7.77, 5.27], "mean_tensile_surface_stress_averaged_over_directions_N_per_m": -1.2, "outer_atoms_move_out_from_slab_middle_A": [{"O": 0.03}, {"Ni": -0.56}], "moment_within_spheres_of_topmost_atoms_μB": [{"Ni": 1.78}, {"Ni": 1.48}], "their_moment_within_spheres_in_the_crystal_μB": [{"Ni": 1.75}, {"Ni": 1.75}]}, "ground_state": {"method": "r²SCAN", "program": "dft", "energy_above_hull_meV_per_atom": 114, "magnetic_order": "ferromagnetic"}, "notes_on_the_results": {"notes": ["In r²SCAN+U (U = 2.4 eV on Ni) the crystal is a metal. Here it's relaxed and cut without the U, which our slabs keep only for closed shells, or for magnets with a clear gap. The slab's d or f electrons may still have settled in other orbitals than the crystal's, which isn't checked directly.", "Another cut of this face gives 0.7 J/m².", "The remaining notes are on the crystal's structure and ground state.", "The Ni ions lie on a symmetry axis and, by a rough count from the net moment, may have their d level partly filled. Uniform strains that split it led to no clearly lower state, but no run started from a Jahn–Teller distortion that alternates from ion to ion. So r²SCAN could have missed a gap that needs such a distortion, or an order of the orbitals or charges."]}, "run_times": {"this_property": ["The learned potential PET-OMat, first guess at the structure, which DFT may not use (9 atoms): 10 s on 4 vCPUs (AMD EPYC).", "The learned potential PET-OMat, screening and relaxations of candidate slabs, 3 runs (at most 96 atoms): from 70 s (1 face) to 3.5 min (12 faces) on 16 vCPUs (Intel Xeon), summing to 6.0 min.", "r²SCAN relaxation in a fixed cell, 4 runs (spin-polarised, cell with vacuum): from 35 s (27 atoms, 64 k-points, 5 steps) to 3.4 min (54 atoms, 36 k-points, 8 steps) on 16 vCPUs (AMD EPYC), summing to 7.8 min.", "r²SCAN single point, 8 runs (spin-polarised): from 16 s (9 atoms, 1,936 k-points) to 3.8 min (54 atoms, 78 k-points, cell with vacuum) on 16 vCPUs (AMD EPYC), summing to 12 min.", "Together these used 6.9 vCPU-hours.", "These runs were for 4 cuts of its faces together."]}}